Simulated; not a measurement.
{"formula": "BiAlS", "space_group": "C2/m", "property": "band gap", "method": {"name": "HSE06, without phonons or spin–orbit coupling, but for the values that name the coupling", "program": "dft", "known_error": "In our tests HSE06 closed several narrow gaps, of up to 0.3 eV, and an optical one of 0.75 eV. A zero can also be false where the real crystal has a lower symmetry."}, "notes": ["The calculation keeps the crystal's symmetry, so it could miss a gap that needs orbitals or charges to order, or atoms to pair."], "structure": {"cell": {"a": 16.747, "b": 3.425, "c": 6.035, "beta": 102.91}, "sites": [["Bi", "4i", 0.053, 0, 0.2397], ["Al", "4i", 0.1754, 0, 0.0127], ["S", "4i", 0.3112, 0, 0.2281]], "relaxed_in": "r²SCAN+rVV10", "starting_structure": "a calculated one from the Alexandria database"}, "values": {"band_gap_eV": 0.0, "band_gap_with_spin_orbit_eV": 0.0}, "ground_state": {"method": "r²SCAN+rVV10", "program": "dft", "energy_above_hull_meV_per_atom": 70, "band_gap_eV": 0.0, "band_gap_with_spin_orbit_eV": 0.0, "magnetic_order": "none"}, "notes_on_the_results": {"notes": ["When HSE06 is made self-consistent with spin–orbit coupling, there is still no gap.", "The remaining notes are on the crystal's structure and ground state.", "The crystal's relaxation began in space group P-1 with 6 atoms in the primitive cell, and ended within 0.03 Å of the higher symmetry of space group C2/m."]}, "run_times": {"this_property": ["HSE06 single point with band energies (6 atoms, 96 k-points, bands at 13 k-points): 2.7 min on 16 vCPUs (AMD EPYC).", "r²SCAN+SOC single point with band energies (6 atoms, 192 k-points, with a search for the band edges over many further k-points): 21 s on 16 vCPUs (AMD EPYC).", "HSE06+SOC single point with band energies (6 atoms, 96 k-points, bands at 3 k-points): 16 min on 16 vCPUs (AMD EPYC).", "r²SCAN single point (6 atoms, 72 k-points): 8 s on 4 vCPUs (AMD EPYC).", "r²SCAN single point (6 atoms, 560 k-points): 14 s on 16 vCPUs (AMD EPYC).", "r²SCAN single point with band energies (6 atoms, 280 k-points, bands at 679 k-points): 12 s on 16 vCPUs (AMD EPYC).", "Together these used 5.3 vCPU-hours."]}}